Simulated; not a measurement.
{"series": "dissociative adsorption, as the site changes (reaction: H₂O(g) → OH* + H*; crystal: Si; face: (001)-2×1; cover of the other sites: none)", "what_changes": "the site", "about": "These values are gathered from the members' own records, and the series may have further members that aren't given here. A pair of members is compared in the methods that have both. The methods disagree on it if two put it in opposite orders, each by more than any stated margin, and it's otherwise too close to tell if one is within that margin. Signs are counted likewise. A percentage is null where the mean size is within the margin. Agreement between methods doesn't show that they're right.", "quantities": [{"quantity": "the barrier from the lowest earlier minimum on the surface to the saddle, in eV", "methods_and_checks": ["Plane-wave PAW DFT on slabs in the DFT code, with no zero-point terms. A learned potential proposed the structures, r²SCAN+rVV10 converged them, and any other method is a single point on those. This sort of step missed our check against measurements. Against 3 measured activation energies of hydrides' and HCl's sticking on Si(001) and Ge(001), with zero-point terms added and the lowest of our mechanisms for each, r²SCAN+rVV10 was off by 0.33 eV on average (98% of their mean size), and too low in each. On the same structures the error was 0.26 eV (77%) in HSE06-D3(BJ), 0.21 eV (62%) in rev-vdW-DF2, 0.19 eV (57%) in RPBE. An apparent activation energy of sticking is only a rough measure of the saddle's energy from the gas. RPBE has no dispersion term, so can put a state that dispersion binds, as it does a large adsorbed molecule, far too high. The methods' agreement is therefore also counted without it."], "members": [{"member": "at neighbouring atoms of two dimers in one row (bare Si and bare Si)", "note": "Its own record lists a doubt.", "r²SCAN+rVV10": 0.3, "HSE06-D3(BJ)": 0.42, "rev-vdW-DF2": 0.27, "RPBE": 0.33}, {"member": "at the two atoms of one dimer (bare Si and bare Si)", "r²SCAN+rVV10": 0.36, "HSE06-D3(BJ)": 0.46, "rev-vdW-DF2": 0.35, "RPBE": 0.39}], "agreement": {"margin": 0.03, "all methods but RPBE": {"on_each_member's_sign": {"agree": 2, "disagree": 0}, "on_each_pair's_order": {"agree": 1, "disagree": 0}}, "all methods": {"on_each_member's_sign": {"agree": 2, "disagree": 0}, "on_each_pair's_order": {"agree": 1, "disagree": 0}}, "HSE06-D3(BJ) against r²SCAN+rVV10": {"on_each_member's_sign": {"agree": 2, "disagree": 0}, "on_each_pair's_order": {"agree": 1, "disagree": 0}, "mean_difference": 0.11, "mean_absolute_difference_as_percent_of_the_mean_size": 33.3, "mean_absolute_difference_in_changes_between_members_as_percent_of_their_mean_size": 33.3}, "rev-vdW-DF2 against r²SCAN+rVV10": {"on_each_member's_sign": {"agree": 2, "disagree": 0}, "on_each_pair's_order": {"agree": 1, "disagree": 0}, "mean_difference": -0.02, "mean_absolute_difference_as_percent_of_the_mean_size": 6.1, "mean_absolute_difference_in_changes_between_members_as_percent_of_their_mean_size": 33.3}, "RPBE against r²SCAN+rVV10": {"on_each_member's_sign": {"agree": 2, "disagree": 0}, "on_each_pair's_order": {"agree": 1, "disagree": 0}, "mean_difference": 0.03, "mean_absolute_difference_as_percent_of_the_mean_size": 9.1, "mean_absolute_difference_in_changes_between_members_as_percent_of_their_mean_size": 0.0}}}, {"quantity": "the largest rise on the whole way from the reactants to the products, any desorption included, in eV", "methods_and_checks": ["Plane-wave PAW DFT on slabs in the DFT code, with no zero-point terms. A learned potential proposed the structures, r²SCAN+rVV10 converged them, and any other method is a single point on those. This sort of step missed our check against measurements. Against 3 measured activation energies of hydrides' and HCl's sticking on Si(001) and Ge(001), with zero-point terms added and the lowest of our mechanisms for each, r²SCAN+rVV10 was off by 0.33 eV on average (98% of their mean size), and too low in each. On the same structures the error was 0.26 eV (77%) in HSE06-D3(BJ), 0.21 eV (62%) in rev-vdW-DF2, 0.19 eV (57%) in RPBE. An apparent activation energy of sticking is only a rough measure of the saddle's energy from the gas. RPBE has no dispersion term, so can put a state that dispersion binds, as it does a large adsorbed molecule, far too high. The methods' agreement is therefore also counted without it."], "members": [{"member": "at neighbouring atoms of two dimers in one row (bare Si and bare Si)", "note": "Its own record lists a doubt.", "r²SCAN+rVV10": 0.3, "HSE06-D3(BJ)": 0.42, "rev-vdW-DF2": 0.27, "RPBE": 0.33}, {"member": "at the two atoms of one dimer (bare Si and bare Si)", "r²SCAN+rVV10": 0.36, "HSE06-D3(BJ)": 0.46, "rev-vdW-DF2": 0.35, "RPBE": 0.39}], "agreement": {"margin": 0.03, "all methods but RPBE": {"on_each_member's_sign": {"agree": 2, "disagree": 0}, "on_each_pair's_order": {"agree": 1, "disagree": 0}}, "all methods": {"on_each_member's_sign": {"agree": 2, "disagree": 0}, "on_each_pair's_order": {"agree": 1, "disagree": 0}}, "HSE06-D3(BJ) against r²SCAN+rVV10": {"on_each_member's_sign": {"agree": 2, "disagree": 0}, "on_each_pair's_order": {"agree": 1, "disagree": 0}, "mean_difference": 0.11, "mean_absolute_difference_as_percent_of_the_mean_size": 33.3, "mean_absolute_difference_in_changes_between_members_as_percent_of_their_mean_size": 33.3}, "rev-vdW-DF2 against r²SCAN+rVV10": {"on_each_member's_sign": {"agree": 2, "disagree": 0}, "on_each_pair's_order": {"agree": 1, "disagree": 0}, "mean_difference": -0.02, "mean_absolute_difference_as_percent_of_the_mean_size": 6.1, "mean_absolute_difference_in_changes_between_members_as_percent_of_their_mean_size": 33.3}, "RPBE against r²SCAN+rVV10": {"on_each_member's_sign": {"agree": 2, "disagree": 0}, "on_each_pair's_order": {"agree": 1, "disagree": 0}, "mean_difference": 0.03, "mean_absolute_difference_as_percent_of_the_mean_size": 9.1, "mean_absolute_difference_in_changes_between_members_as_percent_of_their_mean_size": 0.0}}}, {"quantity": "the saddle's energy from the gas, in eV", "methods_and_checks": ["Plane-wave PAW DFT on slabs in the DFT code, with no zero-point terms. A learned potential proposed the structures, r²SCAN+rVV10 converged them, and any other method is a single point on those. This sort of step missed our check against measurements. Against 3 measured activation energies of hydrides' and HCl's sticking on Si(001) and Ge(001), with zero-point terms added and the lowest of our mechanisms for each, r²SCAN+rVV10 was off by 0.33 eV on average (98% of their mean size), and too low in each. On the same structures the error was 0.26 eV (77%) in HSE06-D3(BJ), 0.21 eV (62%) in rev-vdW-DF2, 0.19 eV (57%) in RPBE. An apparent activation energy of sticking is only a rough measure of the saddle's energy from the gas. RPBE has no dispersion term, so can put a state that dispersion binds, as it does a large adsorbed molecule, far too high. The methods' agreement is therefore also counted without it."], "members": [{"member": "at neighbouring atoms of two dimers in one row (bare Si and bare Si)", "note": "Its own record lists a doubt.", "r²SCAN+rVV10": -0.65, "HSE06-D3(BJ)": -0.47, "rev-vdW-DF2": -0.52, "RPBE": -0.11}, {"member": "at the two atoms of one dimer (bare Si and bare Si)", "r²SCAN+rVV10": -0.58, "HSE06-D3(BJ)": -0.43, "rev-vdW-DF2": -0.44, "RPBE": -0.06}], "agreement": {"margin": 0.03, "all methods but RPBE": {"on_each_member's_sign": {"agree": 2, "disagree": 0}, "on_each_pair's_order": {"agree": 1, "disagree": 0}}, "all methods": {"on_each_member's_sign": {"agree": 2, "disagree": 0}, "on_each_pair's_order": {"agree": 1, "disagree": 0}}, "HSE06-D3(BJ) against r²SCAN+rVV10": {"on_each_member's_sign": {"agree": 2, "disagree": 0}, "on_each_pair's_order": {"agree": 1, "disagree": 0}, "mean_difference": 0.165, "mean_absolute_difference_as_percent_of_the_mean_size": 26.8, "mean_absolute_difference_in_changes_between_members_as_percent_of_their_mean_size": 42.9}, "rev-vdW-DF2 against r²SCAN+rVV10": {"on_each_member's_sign": {"agree": 2, "disagree": 0}, "on_each_pair's_order": {"agree": 1, "disagree": 0}, "mean_difference": 0.135, "mean_absolute_difference_as_percent_of_the_mean_size": 22.0, "mean_absolute_difference_in_changes_between_members_as_percent_of_their_mean_size": 14.3}, "RPBE against r²SCAN+rVV10": {"on_each_member's_sign": {"agree": 2, "disagree": 0}, "on_each_pair's_order": {"agree": 1, "disagree": 0}, "mean_difference": 0.53, "mean_absolute_difference_as_percent_of_the_mean_size": 86.2, "mean_absolute_difference_in_changes_between_members_as_percent_of_their_mean_size": 28.6}}}, {"quantity": "the adsorption energy, in eV", "methods_and_checks": ["Plane-wave PAW DFT on slabs in the DFT code, with no zero-point terms. A learned potential proposed the structures, r²SCAN+rVV10 converged them, and any other method is a single point on those. This sort of step missed our check against measurements. Against 3 measured activation energies of hydrides' and HCl's sticking on Si(001) and Ge(001), with zero-point terms added and the lowest of our mechanisms for each, r²SCAN+rVV10 was off by 0.33 eV on average (98% of their mean size), and too low in each. On the same structures the error was 0.26 eV (77%) in HSE06-D3(BJ), 0.21 eV (62%) in rev-vdW-DF2, 0.19 eV (57%) in RPBE. An apparent activation energy of sticking is only a rough measure of the saddle's energy from the gas. RPBE has no dispersion term, so can put a state that dispersion binds, as it does a large adsorbed molecule, far too high. The methods' agreement is therefore also counted without it."], "members": [{"member": "at neighbouring atoms of two dimers in one row (bare Si and bare Si)", "note": "Its own record lists a doubt.", "r²SCAN+rVV10": -0.94, "HSE06-D3(BJ)": -0.89, "rev-vdW-DF2": -0.79, "RPBE": -0.45}, {"member": "at the two atoms of one dimer (bare Si and bare Si)", "r²SCAN+rVV10": -0.94, "HSE06-D3(BJ)": -0.89, "rev-vdW-DF2": -0.79, "RPBE": -0.45}], "agreement": {"margin": 0.03, "all methods but RPBE": {"on_each_member's_sign": {"agree": 2, "disagree": 0}, "on_each_pair's_order": {"agree": 0, "disagree": 0, "too_close_to_tell": 1}}, "all methods": {"on_each_member's_sign": {"agree": 2, "disagree": 0}, "on_each_pair's_order": {"agree": 0, "disagree": 0, "too_close_to_tell": 1}}, "HSE06-D3(BJ) against r²SCAN+rVV10": {"on_each_member's_sign": {"agree": 2, "disagree": 0}, "on_each_pair's_order": {"agree": 0, "disagree": 0, "too_close_to_tell": 1}, "mean_difference": 0.05, "mean_absolute_difference_as_percent_of_the_mean_size": 5.3, "mean_absolute_difference_in_changes_between_members_as_percent_of_their_mean_size": null}, "rev-vdW-DF2 against r²SCAN+rVV10": {"on_each_member's_sign": {"agree": 2, "disagree": 0}, "on_each_pair's_order": {"agree": 0, "disagree": 0, "too_close_to_tell": 1}, "mean_difference": 0.15, "mean_absolute_difference_as_percent_of_the_mean_size": 16.0, "mean_absolute_difference_in_changes_between_members_as_percent_of_their_mean_size": null}, "RPBE against r²SCAN+rVV10": {"on_each_member's_sign": {"agree": 2, "disagree": 0}, "on_each_pair's_order": {"agree": 0, "disagree": 0, "too_close_to_tell": 1}, "mean_difference": 0.49, "mean_absolute_difference_as_percent_of_the_mean_size": 52.1, "mean_absolute_difference_in_changes_between_members_as_percent_of_their_mean_size": null}}}, {"quantity": "the reaction energy, in eV", "methods_and_checks": ["Plane-wave PAW DFT on slabs in the DFT code, with no zero-point terms. A learned potential proposed the structures, r²SCAN+rVV10 converged them, and any other method is a single point on those. This sort of step missed our check against measurements. Against 3 measured activation energies of hydrides' and HCl's sticking on Si(001) and Ge(001), with zero-point terms added and the lowest of our mechanisms for each, r²SCAN+rVV10 was off by 0.33 eV on average (98% of their mean size), and too low in each. On the same structures the error was 0.26 eV (77%) in HSE06-D3(BJ), 0.21 eV (62%) in rev-vdW-DF2, 0.19 eV (57%) in RPBE. An apparent activation energy of sticking is only a rough measure of the saddle's energy from the gas. RPBE has no dispersion term, so can put a state that dispersion binds, as it does a large adsorbed molecule, far too high. The methods' agreement is therefore also counted without it."], "members": [{"member": "at neighbouring atoms of two dimers in one row (bare Si and bare Si)", "note": "Its own record lists a doubt.", "r²SCAN+rVV10": -2.62, "HSE06-D3(BJ)": -2.38, "rev-vdW-DF2": -2.14, "RPBE": -1.81}, {"member": "at the two atoms of one dimer (bare Si and bare Si)", "r²SCAN+rVV10": -2.71, "HSE06-D3(BJ)": -2.52, "rev-vdW-DF2": -2.41, "RPBE": -2.07}], "agreement": {"margin": 0.03, "all methods but RPBE": {"on_each_member's_sign": {"agree": 2, "disagree": 0}, "on_each_pair's_order": {"agree": 1, "disagree": 0}}, "all methods": {"on_each_member's_sign": {"agree": 2, "disagree": 0}, "on_each_pair's_order": {"agree": 1, "disagree": 0}}, "HSE06-D3(BJ) against r²SCAN+rVV10": {"on_each_member's_sign": {"agree": 2, "disagree": 0}, "on_each_pair's_order": {"agree": 1, "disagree": 0}, "mean_difference": 0.215, "mean_absolute_difference_as_percent_of_the_mean_size": 8.1, "mean_absolute_difference_in_changes_between_members_as_percent_of_their_mean_size": 55.6}, "rev-vdW-DF2 against r²SCAN+rVV10": {"on_each_member's_sign": {"agree": 2, "disagree": 0}, "on_each_pair's_order": {"agree": 1, "disagree": 0}, "mean_difference": 0.39, "mean_absolute_difference_as_percent_of_the_mean_size": 14.6, "mean_absolute_difference_in_changes_between_members_as_percent_of_their_mean_size": 200.0}, "RPBE against r²SCAN+rVV10": {"on_each_member's_sign": {"agree": 2, "disagree": 0}, "on_each_pair's_order": {"agree": 1, "disagree": 0}, "mean_difference": 0.725, "mean_absolute_difference_as_percent_of_the_mean_size": 27.2, "mean_absolute_difference_in_changes_between_members_as_percent_of_their_mean_size": 188.9}}}]}